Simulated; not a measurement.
{"material": "Hf0.5Zr0.5O2 with Zn on 3.12% of the cation sites and W on 3.12% of the cation sites, stress-free", "series": ["Hf0.5Zr0.5O2 with 1 X on cation sites and 1 W on cation sites, in a cell of 32 formula units, stress-free: the element X changes", "Fluorite oxides with 1 Zn on cation sites and 1 W on cation sites, in a cell of 32 formula units, stress-free: the host changes", "Hf0.5Zr0.5O2 with n Zn on cation sites and n W on cation sites, in a cell of 32 formula units, stress-free: the number n changes"], "method": "Plane-wave PAW DFT in our DFT code, with static nuclei, in a neutral periodic cell of 32 formula units, Hf15Zr15ZnWO64. Structures were searched with the learned potential PET-MAD, which also proposed the steps, and relaxed on r²SCAN+rVV10's forces at the k-point (¼, ¼, ¼). Values in r²SCAN, PBEsol and LDA are each relaxed again in that functional, on its own lattice, and HSE06's are single points on the r²SCAN+rVV10 structures. Energies, gaps and charges are taken on four k-points that include Γ, after a search for lower electronic states, which also tries spin in the main method, and in the others if the gap is narrow. A gap is between the last filled and the first empty level there, a defect's included. The smooth cutoff is centred at 570 eV, or 510 eV in HSE06. The cell's edges are free and its angles held, but for the monoclinic phase's own. The polar phase's long axis is a, its polar and spacer layers alternate along b, and its polar axis is c. Space groups are those of the pure oxides. Each phase was tested for a plateau by relaxing its atoms further, towards 0.001 eV/Å, and then its cell if they moved, and any fall of over 0.5 meV per formula unit was kept. The cations are in one fixed quasi-random arrangement. Coordinations are Hoppe's effective ones, with their weighted bond lengths. The search for the tetragonal phase leans against forms in which Hf and Zr lose their eighth bond, and of two searches for a sevenfold phase, one that keeps it whole is preferred to one that half collapses. Two cells' levels are lined up by the mean electrostatic potential at their O atoms. There is no vibrational, surface or interface energy.", "known_errors": ["The checks against measurements give mean differences, for r²SCAN+rVV10 unless another method is named. Our marks were set beforehand. A value's is in brackets, and changes between compositions or stresses have to be within 50% of their size, with 80% going the right way.", "The polar phase's lattice constants, against measured ones of HfO2 with Ce, Y or Zr and of ZrO2: 0.6% off on 16 values (mark 1%). This met our marks.", "The HSE06 gap, against a film of Hf0.5Zr0.5O2: 6% too high on 1 value (mark 10%). This met our marks.", "The tetragonal phase's energy over the monoclinic's at 0 K, against the heats of that change in hot HfO2 and ZrO2: 28% too high on 2 values (mark 30%); the change is 98% off. This missed our marks.", "Whether the dopants with which one lab found a high remanent polarisation (Y, La, Sr, Ba, Nd, Sm and Er) favour polar over monoclinic HfO2, at 6.25%, more than those with a low one (Al, Ga, In, Mg, Co and Ni): 42 of 42 pairs go the right way. This met our marks. The order within either group wasn't tested.", "Which way HfO2's phases move with more Y, Sr, Ba, Mg or Ce, against experiment: 5 of 6 go the right way. This met our marks. The wrong one is Mg's.", "Other dopants weren't checked, nor the effects of vacancies or strain.", "VASP's r²SCAN+rVV10 differs by 6% on 23 energies (of 36 meV per formula unit on average).", "In undoped crystals, on 33 energies (of 47 meV per formula unit on average), the differences from the RPA are 6% for r²SCAN+rVV10, 33% for r²SCAN, 13% for PBEsol, 35% for LDA and 50% for HSE06.", "A doped cell's stress-free phases are searched twice, the second time harder. So a lower form may remain.", "Another quasi-random arrangement of the dopants changed 84 energies between phases by 24% on average, and 28 meV per formula unit at most."], "doubts": ["Some of these results are doubtful; see the notes after them."], "energy_over_the_polar_phase_meV_per_formula_unit": {"monoclinic (P2₁/c)": {"r²SCAN+rVV10": -35.1, "r²SCAN": -50.8, "PBEsol": -52.1, "LDA": -40.6, "HSE06": -60.3, "methods_agree_on_the_sign": "yes"}, "antipolar orthorhombic (Pbca)": {"r²SCAN+rVV10": -15.9, "r²SCAN": -11.2, "PBEsol": -13.2, "LDA": -15.8, "HSE06": -8.5, "methods_agree_on_the_sign": "yes"}, "non-polar orthorhombic (Pbcn)": {"r²SCAN+rVV10": 67.0, "r²SCAN": 26.7, "PBEsol": 65.2, "HSE06": 2.5, "methods_agree_on_the_sign": "yes among these, but there is no value in LDA"}}, "lowest_of_these": {"r²SCAN+rVV10": "monoclinic", "r²SCAN": "monoclinic", "PBEsol": "monoclinic", "LDA": "monoclinic", "HSE06": "monoclinic"}, "r²SCAN+rVV10_over_the_polar_phase_in_two_other_quasi_random_arrangements_searched_once_meV_per_formula_unit": [{"monoclinic": -39.3, "antipolar": -17.5, "tetragonal": 29.5, "Pbcn": 63.8}, {"monoclinic": -35.1, "antipolar": -11.3, "tetragonal": 32.7, "Pbcn": 64.1}], "changes": {"from": "Hf0.5Zr0.5O2, stress-free", "the monoclinic (P2₁/c) phase's energy over the polar phase's, in meV per formula unit": {"r²SCAN+rVV10": 3.8, "r²SCAN": 4.9, "PBEsol": 4.3, "LDA": 3.6, "HSE06": 5.3, "methods_agree_on_the_sign": "yes"}, "the antipolar orthorhombic (Pbca) phase's energy over the polar phase's, in meV per formula unit": {"r²SCAN+rVV10": 0.9, "r²SCAN": 1.8, "PBEsol": 0.8, "LDA": 0.1, "HSE06": 2.0, "methods_agree_on_the_sign": "too close to tell"}, "the non-polar orthorhombic (Pbcn) phase's energy over the polar phase's, in meV per formula unit": {"r²SCAN+rVV10": -21.3, "r²SCAN": -19.8, "PBEsol": -20.3, "HSE06": -17.0, "methods_agree_on_the_sign": "yes among these, but there is no value in LDA"}, "the polar phase's gap, in eV": {"r²SCAN+rVV10": -1.76, "r²SCAN": -1.71, "PBEsol": -1.55, "LDA": -1.62, "HSE06": -1.84, "methods_agree_on_the_sign": "yes"}, "the polar phase's last filled and first empty levels, in eV": {"HSE06": [0.12, -1.72]}}, "phases": {"polar orthorhombic (Pca2₁)": {"search": "PET-MAD relaxed 51 starts, of which 51 kept this phase, and r²SCAN+rVV10 refined 2.", "r²SCAN+rVV10": {"a_b_c_A": [5.247, 5.031, 5.059], "volume_per_cation_site_A3": 33.38, "by_element": {"Zn": {"coordination": 5.4, "bond_A": 2.126, "bader_charge_e": 1.41}, "Hf": {"coordination": 6.7, "bond_A": 2.129, "bader_charge_e": 2.73}, "Zr": {"coordination": 6.7, "bond_A": 2.141, "bader_charge_e": 2.69}, "W": {"coordination": 6.3, "bond_A": 1.97, "bader_charge_e": 3.14}, "O": {"coordination": 3.3, "bond_A": 2.125, "bader_charge_e": -1.34}}, "mean_anion_shifts_from_fluorite_A": {"tetragonal_along_a": 0.358, "polar_along_c": 0.281, "antipolar_along_c": 0.285}, "rms_shift_from_the_pure_phase_A": 0.07}, "r²SCAN": {"a_b_c_A": [5.266, 5.043, 5.075]}, "PBEsol": {"a_b_c_A": [5.239, 5.026, 5.053]}, "LDA": {"a_b_c_A": [5.192, 4.988, 5.01]}, "gap_eV": {"r²SCAN+rVV10": 2.82, "r²SCAN": 2.87, "PBEsol": 2.48, "LDA": 2.43, "HSE06": 3.88}}, "monoclinic (P2₁/c)": {"search": "PET-MAD relaxed 51 starts, of which 51 kept this phase, and r²SCAN+rVV10 refined 2.", "r²SCAN+rVV10": {"a_b_c_A": [5.264, 5.099, 5.197], "angles_deg": [90.0, 90.0, 99.1], "volume_per_cation_site_A3": 34.44, "by_element": {"Zn": {"coordination": 5.6, "bond_A": 2.131, "bader_charge_e": 1.42}, "Hf": {"coordination": 6.7, "bond_A": 2.126, "bader_charge_e": 2.72}, "Zr": {"coordination": 6.7, "bond_A": 2.136, "bader_charge_e": 2.68}, "W": {"coordination": 6.3, "bond_A": 1.971, "bader_charge_e": 3.13}, "O": {"coordination": 3.4, "bond_A": 2.124, "bader_charge_e": -1.34}}}, "r²SCAN": {"a_b_c_A": [5.306, 5.125, 5.191], "angles_deg": [90.0, 90.0, 99.3]}, "PBEsol": {"a_b_c_A": [5.275, 5.104, 5.182], "angles_deg": [90.0, 90.0, 99.5]}, "LDA": {"a_b_c_A": [5.217, 5.057, 5.15], "angles_deg": [90.0, 90.0, 99.4]}, "gap_eV": {"r²SCAN+rVV10": 2.65, "r²SCAN": 2.67, "PBEsol": 2.31, "LDA": 2.26, "HSE06": 3.74}, "last_filled_and_first_empty_levels'_shifts_from_the_polar_phase_eV": {"HSE06": [0.01, -0.13]}}, "antipolar orthorhombic (Pbca)": {"search": "PET-MAD relaxed 51 starts, of which 51 kept this phase, and r²SCAN+rVV10 refined 2.", "r²SCAN+rVV10": {"a_b_c_A": [5.228, 5.004, 5.061], "volume_per_cation_site_A3": 33.1, "by_element": {"Zn": {"coordination": 5.8, "bond_A": 2.15, "bader_charge_e": 1.42}, "Hf": {"coordination": 6.8, "bond_A": 2.133, "bader_charge_e": 2.73}, "Zr": {"coordination": 6.8, "bond_A": 2.143, "bader_charge_e": 2.69}, "W": {"coordination": 6.5, "bond_A": 1.981, "bader_charge_e": 3.13}, "O": {"coordination": 3.4, "bond_A": 2.128, "bader_charge_e": -1.34}}}, "r²SCAN": {"a_b_c_A": [5.237, 5.019, 5.076]}, "PBEsol": {"a_b_c_A": [5.222, 5.0, 5.055]}, "LDA": {"a_b_c_A": [5.182, 4.96, 5.011]}, "gap_eV": {"r²SCAN+rVV10": 2.73, "r²SCAN": 2.75, "PBEsol": 2.4, "LDA": 2.36, "HSE06": 3.82}, "last_filled_and_first_empty_levels'_shifts_from_the_polar_phase_eV": {"HSE06": [0.0, -0.06]}}, "tetragonal (P4₂/nmc)": {"search": "PET-MAD relaxed 67 starts, of which 50 kept this phase, and r²SCAN+rVV10 refined 6.", "not_found": "In r²SCAN+rVV10 it relaxed to a structure nearer to the polar phase. It ended 0.07 Å rms from the pure polar phase, with 0 atoms over 0.7 Å from its sites, and 3% of the way to the Pbcn phase. That end lies at +2.8 meV per formula unit from the polar phase."}, "non-polar orthorhombic (Pbcn)": {"search": "PET-MAD relaxed 51 starts, of which 50 kept this phase, and r²SCAN+rVV10 refined 2.", "r²SCAN+rVV10": {"a_b_c_A": [5.673, 4.945, 5.19], "volume_per_cation_site_A3": 36.4, "by_element": {"Zn": {"coordination": 5.5, "bond_A": 2.103, "bader_charge_e": 1.42}, "Hf": {"coordination": 5.7, "bond_A": 2.076, "bader_charge_e": 2.73}, "Zr": {"coordination": 5.7, "bond_A": 2.094, "bader_charge_e": 2.7}, "W": {"coordination": 5.7, "bond_A": 1.912, "bader_charge_e": 3.18}, "O": {"coordination": 2.8, "bond_A": 2.075, "bader_charge_e": -1.34}}}, "r²SCAN": {"a_b_c_A": [5.728, 4.934, 5.219]}, "PBEsol": {"a_b_c_A": [5.69, 4.932, 5.19]}, "gap_eV": {"r²SCAN+rVV10": 3.18, "r²SCAN": 3.24, "PBEsol": 2.88, "HSE06": 4.32}, "last_filled_and_first_empty_levels'_shifts_from_the_polar_phase_eV": {"HSE06": [-0.21, 0.24]}}}, "r²SCAN+rVV10_structure_of_the_polar_phase": {"cell_A": [[10.494, 0.0, 0.0], [0.0, 10.061, 0.0], [0.0, 0.0, 10.118]], "fractional_positions": {"Zn": "0.0129 0.9961 0.0094", "Hf": "0.0181 0.0101 0.4975; 0.9849 0.2362 0.7508; 0.0137 0.5089 0.5029; 0.9819 0.7457 0.2538; 0.2673 0.2402 0.4996; 0.2641 0.7432 0.5027; 0.4893 0.2410 0.2538; 0.4840 0.2403 0.7496; 0.5168 0.5080 0.9986; 0.5182 0.5048 0.5027; 0.4838 0.7423 0.2481; 0.7346 0.0114 0.7507; 0.7683 0.2388 0.9980; 0.7694 0.2411 0.5002; 0.7683 0.7452 0.9993", "Zr": "0.9842 0.2371 0.2458; 0.0136 0.5090 0.9994; 0.9828 0.7480 0.7553; 0.2320 0.0112 0.2462; 0.2299 0.0087 0.7511; 0.2600 0.2374 0.9917; 0.2343 0.5080 0.7508; 0.2661 0.7476 0.9966; 0.5148 0.0107 0.0003; 0.5161 0.0070 0.4988; 0.4862 0.7408 0.7486; 0.7375 0.0102 0.2455; 0.7339 0.5097 0.2494; 0.7366 0.5072 0.7511; 0.7647 0.7429 0.5016", "W": "0.2317 0.5114 0.2501", "O": "0.1371 0.1571 0.1305; 0.1188 0.1472 0.3765; 0.1324 0.1451 0.6220; 0.1220 0.1520 0.8705; 0.0734 0.4212 0.1934; 0.1897 0.4160 0.4192; 0.0680 0.4076 0.6768; 0.1836 0.4135 0.9346; 0.1445 0.6391 0.1342; 0.1162 0.6413 0.3735; 0.1351 0.6433 0.6250; 0.1154 0.6448 0.8791; 0.0692 0.9083 0.1899; 0.1863 0.9116 0.4324; 0.0655 0.9105 0.6747; 0.1835 0.9101 0.9273; 0.3837 0.1192 0.1252; 0.3676 0.1067 0.3741; 0.3831 0.1078 0.6230; 0.3687 0.1035 0.8732; 0.3116 0.3612 0.1942; 0.4352 0.3384 0.4326; 0.3160 0.3399 0.6787; 0.4307 0.3417 0.9293; 0.3782 0.5986 0.1300; 0.3541 0.6012 0.3681; 0.3848 0.6050 0.6205; 0.3682 0.6063 0.8752; 0.3207 0.8430 0.1770; 0.4343 0.8338 0.4303; 0.3158 0.8382 0.6803; 0.4358 0.8390 0.9314; 0.6341 0.1479 0.1252; 0.6188 0.1463 0.3744; 0.6343 0.1459 0.6247; 0.6139 0.1462 0.8752; 0.5642 0.4095 0.1797; 0.6842 0.4086 0.4300; 0.5662 0.4093 0.6805; 0.6821 0.4094 0.9319; 0.6306 0.6461 0.1250; 0.6102 0.6419 0.3755; 0.6347 0.6419 0.6253; 0.6177 0.6452 0.8760; 0.5650 0.9125 0.1834; 0.6849 0.9118 0.4307; 0.5650 0.9115 0.6801; 0.6828 0.9133 0.9319; 0.8829 0.1050 0.1203; 0.8697 0.1066 0.3725; 0.8842 0.1036 0.6210; 0.8586 0.1166 0.8656; 0.8217 0.3442 0.1767; 0.9359 0.3406 0.4305; 0.8183 0.3405 0.6770; 0.9352 0.3424 0.9294; 0.8869 0.6093 0.1266; 0.8647 0.6056 0.3774; 0.8858 0.6069 0.6269; 0.8656 0.6045 0.8776; 0.8139 0.8369 0.1835; 0.9348 0.8395 0.4315; 0.8135 0.8407 0.6814; 0.9293 0.8397 0.9299"}}, "notes_on_the_results": {"doubts": ["In LDA, the Pbcn phase relaxed to a structure nearer to the polar phase. It ended 0.07 Å rms from the pure polar phase, with 0 atoms over 0.7 Å from its sites, and 2% of the way to another variant of it."]}, "run_times": ["one phase's search with PET-MAD, and its r²SCAN+rVV10 relaxations in our DFT code, 20 runs (96 atoms): 144 to 1,830 s each on 8 vCPUs (AMD EPYC, AMD EPYC 9755, Intel Xeon).", "tighter r²SCAN+rVV10 relaxations of the phases in our DFT code, 15 runs (96 atoms): 53 to 282 s each on 8 vCPUs (AMD EPYC 9755).", "r²SCAN+rVV10 single points in our DFT code, with a search for lower electronic states and Bader charges (96 atoms): 2,266 s on 8 vCPUs (AMD EPYC 9755).", "the phases, bands and saddle relaxed again in r²SCAN, in our DFT code, with steps from PET-MAD (96 atoms): 2,547 s on 8 vCPUs (AMD EPYC 9755).", "tighter r²SCAN relaxations of the phases in our DFT code (96 atoms): 223 s on 8 vCPUs (AMD EPYC 9755).", "r²SCAN single points in our DFT code, with a search for lower electronic states (96 atoms): 908 s on 8 vCPUs (AMD EPYC 9755).", "the phases, bands and saddle relaxed again in PBEsol, in our DFT code, with steps from PET-MAD (96 atoms): 1,774 s on 8 vCPUs (AMD EPYC 9755).", "tighter PBEsol relaxations of the phases in our DFT code (96 atoms): 272 s on 8 vCPUs (AMD EPYC 9755).", "PBEsol single points in our DFT code, with a search for lower electronic states (96 atoms): 180 s on 8 vCPUs (AMD EPYC 9755).", "the phases, bands and saddle relaxed again in LDA, in our DFT code, with steps from PET-MAD (96 atoms): 3,640 s on 8 vCPUs (AMD EPYC 9755).", "tighter LDA relaxations of the phases in our DFT code (96 atoms): 141 s on 8 vCPUs (AMD EPYC 9755).", "LDA single points in our DFT code, with a search for lower electronic states (96 atoms): 175 s on 8 vCPUs (AMD EPYC 9755).", "HSE06 single points in our DFT code, with a search for lower electronic states, 2 runs (96 atoms): 70 to 94 s each on one H100.", "r²SCAN+rVV10 single points in our DFT code, with a search for lower electronic states, 3 runs (96 atoms): 235 to 314 s each on 8 vCPUs (AMD EPYC 9755)."]}